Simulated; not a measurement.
{"series": "Wet etching of SiF₃–OGa(OH)₂(H₂O), with 3 further water molecules", "what_changes": "the etchant", "about": "These values are gathered from the members' own records, and the series may have further members that aren't given here. A pair of members is compared in the methods that have both. The methods disagree on it if two put it in opposite orders, each by more than any stated margin, and it's otherwise too close to tell if one is within that margin. Signs are counted likewise. A percentage is null where the mean size is within the margin. Agreement between methods doesn't show that they're right.", "quantities": [{"quantity": "the free-energy barrier at 25 °C, in kJ/mol, as the largest rise from the separate reactants, their complex or an intermediate", "methods_and_checks": ["Each cluster is a free molecule, whose name gives the bond that breaks after a dash, or as atoms 1 and 2 of its SMILES, and one step's rate isn't a film's etch rate. The functionals' values are def2-TZVPD single points by PySCF 2.15.1, in SMD water unless another continuum is named, on B3LYP-D4's structures, which a learned potential proposed, and with B3LYP-D4's vibrations. Any CCSD(T) is Psi4 1.11's DLPNO, with MP2's correction to the basis limit and ωB97M-V's solvation. The separate reactants are the cluster alone, and the etchant with its waters, each at 1 mol/L but for water, which is pure. Every method's barrier is along the path whose top is the lowest found by ωB97M-V, though it may start from a minimum beside that path, and every method's highest free energy is on that same path, which needn't be the lowest by the other methods. These calculations missed their check against measurements. ωB97M-V's barriers are 13 kJ/mol (17%) off on average for molecules in water, and order 49 of 53 clearly different pairs rightly, but its differences are about as far off as the measured ones are large. Against films' etch rates it's 27 kJ/mol (30%) off for Si, Ge and their compounds, and 44 (54%) too low for metals' oxides. It orders only 24 of 35 clear pairs of films rightly, and wrongly makes nitride faster than silica in dilute HF, and Ge slower than Si in H₂O₂.", "A metal starts with at most four neighbours here, fewer than it has in many solids, and so may react far more easily than its film. Its levels include its uptake of water, which is taken to be fast, so they aren't like for like with a nonmetal's. It can take up only the case's own few waters, which it shares with any second metal, so it may still have too few.", {"for": ["OH⁻", "H₃O⁺ (hydrolysis)", "water, helped by H₃PO₄"], "about": "Water's own path also runs in such a bath, so a barrier above water's doesn't mean that this etchant slows the step."}, {"for": ["HF with H₃O⁺"], "about": "The etchant's parts start together, and the cost of bringing them together from a dilute bath is left out."}], "members": [{"member": "water", "note": "Associative.", "ωB97M-V": 37.9, "PBE0-D3(BJ)": 42.1, "r²SCAN-D4": 37.9, "LC-ωPBE-D3(BJ)": 41.5, "ωB97M-V in C-PCM": 39.1}, {"member": "OH⁻", "note": "Associative. Its record lists a doubt.", "ωB97M-V": 34.9, "PBE0-D3(BJ)": 32.3, "r²SCAN-D4": 31.7, "LC-ωPBE-D3(BJ)": 36.0, "ωB97M-V in C-PCM": 34.4}, {"member": "H₃O⁺ (hydrolysis)", "note": "Associative.", "ωB97M-V": 34.5, "PBE0-D3(BJ)": 42.8, "r²SCAN-D4": 31.7, "LC-ωPBE-D3(BJ)": 40.6, "ωB97M-V in C-PCM": 36.1}, {"member": "HF", "note": "Associative.", "ωB97M-V": 34.3, "PBE0-D3(BJ)": 36.2, "r²SCAN-D4": 34.7, "LC-ωPBE-D3(BJ)": 38.0, "ωB97M-V in C-PCM": 37.6}, {"member": "F⁻", "note": "Associative.", "ωB97M-V": 31.8, "PBE0-D3(BJ)": 28.9, "r²SCAN-D4": 29.6, "LC-ωPBE-D3(BJ)": 32.4, "ωB97M-V in C-PCM": 36.9}, {"member": "HF₂⁻", "note": "Associative.", "ωB97M-V": 49.0, "PBE0-D3(BJ)": 44.2, "r²SCAN-D4": 48.7, "LC-ωPBE-D3(BJ)": 49.6, "ωB97M-V in C-PCM": 48.8}, {"member": "HF with H₃O⁺", "note": "Associative. Its zero leaves out the coming together of HF and H₃O⁺ from a dilute bath, whose free energy is +21 kJ/mol by ωB97M-V at 1 mol/L, from three waters round each.", "ωB97M-V": 39.5, "PBE0-D3(BJ)": 40.4, "r²SCAN-D4": 42.3, "LC-ωPBE-D3(BJ)": 46.6, "ωB97M-V in C-PCM": 35.6}, {"member": "H₃PO₄", "note": "Associative.", "ωB97M-V": 41.0, "PBE0-D3(BJ)": 34.2, "r²SCAN-D4": 44.4, "LC-ωPBE-D3(BJ)": 35.1, "ωB97M-V in C-PCM": 47.8}, {"member": "water, helped by H₃PO₄", "note": "Associative. Its record lists a doubt.", "ωB97M-V": 31.4, "PBE0-D3(BJ)": 44.6, "r²SCAN-D4": 35.7, "LC-ωPBE-D3(BJ)": 38.2, "ωB97M-V in C-PCM": 38.2}], "agreement": {"margin": 4.0, "all methods": {"on_each_member's_sign": {"agree": 9, "disagree": 0}, "on_each_pair's_order": {"agree": 3, "disagree": 5, "too_close_to_tell": 28}}, "PBE0-D3(BJ) against ωB97M-V": {"on_each_member's_sign": {"agree": 9, "disagree": 0}, "on_each_pair's_order": {"agree": 9, "disagree": 3, "too_close_to_tell": 24}, "mean_difference": 1.27, "mean_absolute_difference_as_percent_of_the_mean_size": 13.6, "mean_absolute_difference_in_changes_between_members_as_percent_of_their_mean_size": 123.4}, "r²SCAN-D4 against ωB97M-V": {"on_each_member's_sign": {"agree": 9, "disagree": 0}, "on_each_pair's_order": {"agree": 19, "disagree": 0, "too_close_to_tell": 17}, "mean_difference": 0.267, "mean_absolute_difference_as_percent_of_the_mean_size": 5.8, "mean_absolute_difference_in_changes_between_members_as_percent_of_their_mean_size": 53.0}, "LC-ωPBE-D3(BJ) against ωB97M-V": {"on_each_member's_sign": {"agree": 9, "disagree": 0}, "on_each_pair's_order": {"agree": 13, "disagree": 1, "too_close_to_tell": 22}, "mean_difference": 2.63, "mean_absolute_difference_as_percent_of_the_mean_size": 10.6, "mean_absolute_difference_in_changes_between_members_as_percent_of_their_mean_size": 75.3}, "ωB97M-V in C-PCM against ωB97M-V": {"on_each_member's_sign": {"agree": 9, "disagree": 0}, "on_each_pair's_order": {"agree": 12, "disagree": 0, "too_close_to_tell": 24}, "mean_difference": 2.24, "mean_absolute_difference_as_percent_of_the_mean_size": 8.8, "mean_absolute_difference_in_changes_between_members_as_percent_of_their_mean_size": 69.2}}}, {"quantity": "the path's highest free energy above the separate reactants at 25 °C, in kJ/mol", "methods_and_checks": ["Each cluster is a free molecule, whose name gives the bond that breaks after a dash, or as atoms 1 and 2 of its SMILES, and one step's rate isn't a film's etch rate. The functionals' values are def2-TZVPD single points by PySCF 2.15.1, in SMD water unless another continuum is named, on B3LYP-D4's structures, which a learned potential proposed, and with B3LYP-D4's vibrations. Any CCSD(T) is Psi4 1.11's DLPNO, with MP2's correction to the basis limit and ωB97M-V's solvation. The separate reactants are the cluster alone, and the etchant with its waters, each at 1 mol/L but for water, which is pure. Every method's barrier is along the path whose top is the lowest found by ωB97M-V, though it may start from a minimum beside that path, and every method's highest free energy is on that same path, which needn't be the lowest by the other methods. These calculations missed their check against measurements. ωB97M-V's barriers are 13 kJ/mol (17%) off on average for molecules in water, and order 49 of 53 clearly different pairs rightly, but its differences are about as far off as the measured ones are large. Against films' etch rates it's 27 kJ/mol (30%) off for Si, Ge and their compounds, and 44 (54%) too low for metals' oxides. It orders only 24 of 35 clear pairs of films rightly, and wrongly makes nitride faster than silica in dilute HF, and Ge slower than Si in H₂O₂.", "A metal starts with at most four neighbours here, fewer than it has in many solids, and so may react far more easily than its film. Its levels include its uptake of water, which is taken to be fast, so they aren't like for like with a nonmetal's. It can take up only the case's own few waters, which it shares with any second metal, so it may still have too few.", {"for": ["OH⁻", "H₃O⁺ (hydrolysis)", "water, helped by H₃PO₄"], "about": "Water's own path also runs in such a bath, so a barrier above water's doesn't mean that this etchant slows the step."}, {"for": ["HF with H₃O⁺"], "about": "The etchant's parts start together, and the cost of bringing them together from a dilute bath is left out."}], "members": [{"member": "water", "ωB97M-V": 23.0, "PBE0-D3(BJ)": 18.0, "r²SCAN-D4": 10.6, "LC-ωPBE-D3(BJ)": 23.7, "ωB97M-V in C-PCM": 20.4}, {"member": "OH⁻", "ωB97M-V": -37.1, "PBE0-D3(BJ)": -36.1, "r²SCAN-D4": -44.6, "LC-ωPBE-D3(BJ)": -31.7, "ωB97M-V in C-PCM": -53.7}, {"member": "H₃O⁺ (hydrolysis)", "ωB97M-V": 17.2, "PBE0-D3(BJ)": 29.6, "r²SCAN-D4": 11.2, "LC-ωPBE-D3(BJ)": 30.0, "ωB97M-V in C-PCM": 15.9}, {"member": "HF", "ωB97M-V": 4.6, "PBE0-D3(BJ)": 18.3, "r²SCAN-D4": 0.0, "LC-ωPBE-D3(BJ)": 14.7, "ωB97M-V in C-PCM": 8.9}, {"member": "F⁻", "ωB97M-V": 4.9, "PBE0-D3(BJ)": 3.2, "r²SCAN-D4": -6.5, "LC-ωPBE-D3(BJ)": 11.3, "ωB97M-V in C-PCM": -11.3}, {"member": "HF₂⁻", "ωB97M-V": 16.1, "PBE0-D3(BJ)": 9.0, "r²SCAN-D4": -4.8, "LC-ωPBE-D3(BJ)": 19.1, "ωB97M-V in C-PCM": 4.4}, {"member": "HF with H₃O⁺", "ωB97M-V": -30.7, "PBE0-D3(BJ)": -7.4, "r²SCAN-D4": -28.0, "LC-ωPBE-D3(BJ)": -16.4, "ωB97M-V in C-PCM": -32.0}, {"member": "H₃PO₄", "ωB97M-V": 15.3, "PBE0-D3(BJ)": 14.9, "r²SCAN-D4": 8.7, "LC-ωPBE-D3(BJ)": 14.7, "ωB97M-V in C-PCM": 16.9}, {"member": "water, helped by H₃PO₄", "ωB97M-V": 9.8, "PBE0-D3(BJ)": 17.8, "r²SCAN-D4": -0.6, "LC-ωPBE-D3(BJ)": 17.1, "ωB97M-V in C-PCM": 15.0}], "agreement": {"margin": 4.0, "all methods": {"on_each_member's_sign": {"agree": 5, "disagree": 2, "too_close_to_tell": 2}, "on_each_pair's_order": {"agree": 20, "disagree": 4, "too_close_to_tell": 12}}, "PBE0-D3(BJ) against ωB97M-V": {"on_each_member's_sign": {"agree": 8, "disagree": 0, "too_close_to_tell": 1}, "on_each_pair's_order": {"agree": 23, "disagree": 3, "too_close_to_tell": 10}, "mean_difference": 4.91, "mean_absolute_difference_as_percent_of_the_mean_size": 45.7, "mean_absolute_difference_in_changes_between_members_as_percent_of_their_mean_size": 51.3}, "r²SCAN-D4 against ωB97M-V": {"on_each_member's_sign": {"agree": 5, "disagree": 2, "too_close_to_tell": 2}, "on_each_pair's_order": {"agree": 26, "disagree": 2, "too_close_to_tell": 8}, "mean_difference": -8.57, "mean_absolute_difference_as_percent_of_the_mean_size": 52.0, "mean_absolute_difference_in_changes_between_members_as_percent_of_their_mean_size": 31.7}, "LC-ωPBE-D3(BJ) against ωB97M-V": {"on_each_member's_sign": {"agree": 9, "disagree": 0}, "on_each_pair's_order": {"agree": 26, "disagree": 1, "too_close_to_tell": 9}, "mean_difference": 6.6, "mean_absolute_difference_as_percent_of_the_mean_size": 38.2, "mean_absolute_difference_in_changes_between_members_as_percent_of_their_mean_size": 26.8}, "ωB97M-V in C-PCM against ωB97M-V": {"on_each_member's_sign": {"agree": 8, "disagree": 1}, "on_each_pair's_order": {"agree": 27, "disagree": 2, "too_close_to_tell": 7}, "mean_difference": -4.29, "mean_absolute_difference_as_percent_of_the_mean_size": 38.3, "mean_absolute_difference_in_changes_between_members_as_percent_of_their_mean_size": 42.3}}}, {"quantity": "the free energy of the whole reaction with the neutral reagent, between separate molecules with no explicit water at 25 °C, in kJ/mol", "methods_and_checks": ["Each cluster is a free molecule, whose name gives the bond that breaks after a dash, or as atoms 1 and 2 of its SMILES, and one step's rate isn't a film's etch rate. The functionals' values are def2-TZVPD single points by PySCF 2.15.1, in SMD water unless another continuum is named, on B3LYP-D4's structures, which a learned potential proposed, and with B3LYP-D4's vibrations. Any CCSD(T) is Psi4 1.11's DLPNO, with MP2's correction to the basis limit and ωB97M-V's solvation. The separate reactants are the cluster alone, and the etchant with its waters, each at 1 mol/L but for water, which is pure.", "Against eight measured equilibria, ωB97M-V's net reactions are 28 kJ/mol (109%) too favourable for the four in which HF replaces a borate's OH, and 6 (47%) off on average for the rest.", {"for": ["HF"], "about": "Against the NBS tables (Wagman et al., J. Phys. Chem. Ref. Data 11, Suppl. 2, 1982), ωB97M-V in SMD hydrates a lone HF 14 kJ/mol (43%) too weakly, and a water 4 kJ/mol (16%) too strongly, which by itself makes the side with HF too high."}], "members": [{"member": "water", "ωB97M-V": 21.0, "PBE0-D3(BJ)": 21.2, "r²SCAN-D4": 20.3, "LC-ωPBE-D3(BJ)": 22.9, "CCSD(T)": 20.6, "ωB97M-V in C-PCM": 20.9}, {"member": "HF", "ωB97M-V": 9.2, "PBE0-D3(BJ)": 10.5, "r²SCAN-D4": 5.5, "LC-ωPBE-D3(BJ)": 13.4, "CCSD(T)": 6.3, "ωB97M-V in C-PCM": 11.6}, {"member": "H₃PO₄", "ωB97M-V": 45.4, "PBE0-D3(BJ)": 45.2, "r²SCAN-D4": 45.2, "LC-ωPBE-D3(BJ)": 45.9, "CCSD(T)": 43.2, "ωB97M-V in C-PCM": 46.1}], "agreement": {"margin": 4.0, "all methods": {"on_each_member's_sign": {"agree": 3, "disagree": 0}, "on_each_pair's_order": {"agree": 3, "disagree": 0}}, "PBE0-D3(BJ) against ωB97M-V": {"on_each_member's_sign": {"agree": 3, "disagree": 0}, "on_each_pair's_order": {"agree": 3, "disagree": 0}, "mean_difference": 0.433, "mean_absolute_difference_as_percent_of_the_mean_size": 2.2, "mean_absolute_difference_in_changes_between_members_as_percent_of_their_mean_size": 4.1}, "r²SCAN-D4 against ωB97M-V": {"on_each_member's_sign": {"agree": 3, "disagree": 0}, "on_each_pair's_order": {"agree": 3, "disagree": 0}, "mean_difference": -1.53, "mean_absolute_difference_as_percent_of_the_mean_size": 6.1, "mean_absolute_difference_in_changes_between_members_as_percent_of_their_mean_size": 9.7}, "LC-ωPBE-D3(BJ) against ωB97M-V": {"on_each_member's_sign": {"agree": 3, "disagree": 0}, "on_each_pair's_order": {"agree": 3, "disagree": 0}, "mean_difference": 2.2, "mean_absolute_difference_as_percent_of_the_mean_size": 8.7, "mean_absolute_difference_in_changes_between_members_as_percent_of_their_mean_size": 10.2}, "CCSD(T) against ωB97M-V": {"on_each_member's_sign": {"agree": 3, "disagree": 0}, "on_each_pair's_order": {"agree": 3, "disagree": 0}, "mean_difference": -1.83, "mean_absolute_difference_as_percent_of_the_mean_size": 7.3, "mean_absolute_difference_in_changes_between_members_as_percent_of_their_mean_size": 6.9}, "ωB97M-V in C-PCM against ωB97M-V": {"on_each_member's_sign": {"agree": 3, "disagree": 0}, "on_each_pair's_order": {"agree": 3, "disagree": 0}, "mean_difference": 1.0, "mean_absolute_difference_as_percent_of_the_mean_size": 4.2, "mean_absolute_difference_in_changes_between_members_as_percent_of_their_mean_size": 6.9}}}]}